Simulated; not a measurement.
{"formula": "Ba3ZrRu2O9", "space_group": "P6_3/mmc", "property": "orbital make-up of the electronic states", "method": {"name": "r²SCAN, with Löwdin's projections of the states", "program": "our DFT code", "known_error": "In our tests on 61 crystals, our DFT code and VASP agreed within 0.05 eV on a centre and 1 point on a share nine times in ten, but another choice of orbitals often changes a share by 10 to 60% of itself, and typically moves a centre by 0.1 eV, or by 0.3 for an early metal's d and 0.7 for a metal's p."}, "notes": ["Our DFT code projects the states on free atoms' orbitals, made orthogonal by Löwdin's method, and our own script averages over energy, so counts and shares are approximate.", "A shell's centre is the mean energy of the middle 80% of its filled states, over all its element's atoms, and its marks are the means around their 10% and 90% points. Its count includes its share of the bonds, so a formally empty shell has one too.", "What a shell has below the lowest energy that is counted, as in the 2s bands of N, O and F, is left out, so its count can be short.", "Energies are from the Fermi level, and states are counted down to −12 eV, or −17 for Ba 5p. A shell may have gaps between its marks, so its centre is a mean and needn't be a level. Weight in a distant band can pull a mark far out, and the centre too.", "Densities of states are of both spins, and are converged to about 5%, except beside narrow peaks and in dips. Those at the Fermi level are averaged over about 0.1 eV, so beside a steep edge they take in its tail.", "The rest of the states lies in shells that aren't named, such as most elements' outer s, or in no orbital, as between the atoms. Most metals' empty p shells aren't projected on, so their neighbours' counts and shares take in part of that weight.", "The empty d shell of Ba is projected on for the shares, and not for the counts.", "The d shell of Ba is wide enough to take in part of the neighbours' states, so its weight at the Fermi level can be too high.", "These states are calculated without spin–orbit coupling, which would split Ba 5p.", "The remaining notes are on the crystal's structure and ground state.", "Without a U, r²SCAN can turn an insulating oxide or halide with moments into a metal.", "r²SCAN can give a metal moments that are too large, or that the real one lacks, and can choose the wrong order."], "caution": "The crystal's structure or ground state is in some doubt; see the notes after the results.", "values": {"filled_shells": {"Ba 5p": {"electrons_per_atom": 5.9, "centre_eV": -12.34, "lower_mark_eV": -12.6, "upper_mark_eV": -11.2}, "Zr 4d": {"electrons_per_atom": 1.9, "centre_eV": -4.58, "lower_mark_eV": -6.5, "upper_mark_eV": -2.0}, "Ru 4d": {"electrons_per_atom": 5.9, "centre_eV": -3.91, "lower_mark_eV": -6.6, "upper_mark_eV": -0.4}, "O 2p": {"electrons_per_atom": 5.0, "centre_eV": -3.96, "lower_mark_eV": -6.3, "upper_mark_eV": -2.1}}, "states_at_the_fermi_level_per_eV_per_atom": 0.28, "mean_states_per_eV_per_atom_in_ranges_from_the_fermi_level": {"−1.5 to 0 eV": 0.31, "−0.3 to 0 eV": 0.27, "0 to 0.3 eV": 0.34, "0 to 1.5 eV": 0.18}, "shares_at_the_fermi_level_percent": {"Ru 4d": 64, "O 2p": 29, "Ba 5d": 3, "Zr 4d": 2, "the rest": 2}, "states_at_the_fermi_level_per_eV_per_atom_of_its_element": {"Ba 5d": 0.041, "Zr 4d": 0.081, "Ru 4d": 1.35, "O 2p": 0.14}}, "structure": {"cell": {"a": 5.804, "c": 14.29}, "sites": [["Ba", "2b", 0, 0, 0.25], ["Ba", "4f", "1/3", "2/3", 0.0922], ["Zr", "2a", 0, 0, 0], ["Ru", "4f", "1/3", "2/3", 0.6637], ["O", "6h", 0.5105, 0.021, 0.25], ["O", "12k", 0.1704, 0.3408, 0.5833]], "relaxed_in": "r²SCAN", "starting_structure": "a measured one from the Crystallography Open Database"}, "ground_state": {"method": "r²SCAN", "program": "our DFT code", "energy_above_hull_meV_per_atom": 6, "magnetic_order": "ferromagnetic", "kind_of_order_is_decided_in_this_method": false}, "notes_on_the_results": {"notes": ["Within 1.5 eV of the Fermi level the density of states, per eV and atom and averaged over about 0.1 eV, is highest (0.51) at +0.35 eV. It stays above half of that from −1.38 to +0.47 eV. Within 1.5 eV of the Fermi level it is lowest (0.000) at the upper end of that range.", "The remaining notes are on the crystal's structure and ground state.", "The magnetic order is undecided, since the lowest states are too close to rank with confidence.", "The Ru ions lie on a symmetry axis and, by a rough count from the net moment, may have their d level partly filled. Uniform strains that split it led to no clearly lower state, but no run started from a Jahn–Teller distortion that alternates from ion to ion. So r²SCAN could have missed a gap that needs such a distortion, or an order of the orbitals or charges.", "The ground state leaves out spin–orbit coupling, which is strong on Ru, and can change or remove the moments, and with them the order and any gap."]}, "run_times": {"this_property": ["Our DFT code, r²SCAN single point with density of states, 2 runs (30 atoms, 147 k-points, 845-point k-mesh for the density of states, spin-polarised): 52 to 83 s each on 16 vCPUs (AMD EPYC).", "Of these, the runs added for the analysis of the shells (methods run: r²SCAN) used 14 vCPU-minutes.", "Of these, the runs added for the analysis of the Fermi level (methods run: r²SCAN) used 22 vCPU-minutes.", "A calculation may also rest on runs that weren't added for it."]}}